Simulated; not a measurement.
{"formula": "C6PF15", "space_group": "R-3", "property": "Bader charges", "method": {"name": "r²SCAN+rVV10, with Bader's analysis of the density", "program": "our DFT code", "known_error": "In our tests on over 100 crystals, our DFT code's and VASP's mean charges of an element differed by 0.01 e in the median, and by about 0.3 e at most, in perchlorates, where our DFT code's match a calculation with all the electrons."}, "notes": ["Sites are numbered by element in the order of the structure's list, and are given only where an element's atoms differ by 0.05 e or more.", "A Bader charge is not an oxidation state: in a salt it's usually smaller, and in an alloy it also counts how the atoms share the space.", "Our own script averages the atoms' charges, and gives any maximum of the density on a bond between two like atoms of a non-metal or metalloid to those atoms.", "The remaining notes are on the crystal's structure and ground state.", "In a crystal of molecules, the gap in r²SCAN+rVV10 was typically 35 to 45% narrower than by G₀W₀ in our tests."], "values": {"mean_charges_e": {"C": 1.41, "P": 1.38, "F": -0.66}, "charges_of_unlike_sites_e": {"C1": 0.87, "C2": 1.96}, "mean_basin_volumes_Å3": {"C": 4.1, "P": 18.5, "F": 14.5}}, "structure": {"cell": {"a": 13.198, "c": 10.484}, "sites": [["C", "18f", 0.0057, 0.1299, 0.2267], ["C", "18f", 0.0547, 0.8175, 0.6919], ["P", "6c", 0, 0, 0.3146], ["F", "18f", 0.0025, 0.2212, 0.4185], ["F", "18f", 0.0087, 0.6136, 0.4198], ["F", "18f", 0.0433, 0.8955, 0.8901], ["F", "18f", 0.0658, 0.5014, 0.3336], ["F", "18f", 0.097, 0.8814, 0.2138]], "relaxed_in": "r²SCAN+rVV10", "starting_structure": "a measured one from the Crystallography Open Database"}, "ground_state": {"method": "r²SCAN+rVV10", "program": "our DFT code", "energy_above_hull_meV_per_atom": 361, "magnetic_order": "none"}, "notes_on_the_results": {"notes": ["The remaining notes are on the crystal's structure and ground state.", "Its volume ends 7% smaller than in the measured structure from which it began. The calculation leaves out thermal and zero-point expansion."]}, "run_times": {"this_property": ["Our DFT code, r²SCAN+rVV10 single point with Bader charges (44 atoms, 100 k-points): 13 s on 16 vCPUs (AMD EPYC)."]}}